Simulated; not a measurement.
{"formula": "Na2Se3", "space_group": "Pnma", "property": "point defect", "of": {"defect": "Cl on Se's site", "site": ["Se", "4c", 0.2455, 0.25, 0.843]}, "method": {"name": "r²SCAN supercell at one k-point, searched from several starting structures in PBEsol, corrected for its size, and set against HSE06's band edges", "program": "VASP 6.6.1, with our DFT code for the band edges and the permittivity, and pydefect 0.10.1 for the correction"}, "notes": ["Cl₂ is taken as no richer than at 1000 K and 1 bar, and all else is at 0 K.", "Only the nearest neighbours are listed, so longer bonds may be left out."], "caution": "Some of these results are doubtful; see the notes after them.", "structure": {"cell": {"a": 14.012, "b": 8.409, "c": 4.204}, "sites": [["Na", "8d", 0.1216, 0.0265, 0.2003], ["Se", "4c", 0.0204, 0.25, 0.647], ["Se", "4c", 0.2455, 0.25, 0.843], ["Se", "4c", 0.3813, 0.25, 0.197]], "relaxed_in": "r²SCAN", "starting_structure": "a guess, made by putting other elements into another crystal's structure, and relaxing or resizing it with learned potentials"}, "values": {"host_band_gap_eV": 1.4, "stable_charges": [1, -1], "further_charges_may_be_stable": true, "transition_levels": [{"charges": "+1/-1", "above_valence_band_eV": 0.4, "below_conduction_band_eV": 1.0}], "formation_energy_with_fermi_level_at_valence_band_top_eV": {"+1": 0.89, "-1": 1.69}, "formation_energy_with_fermi_level_in_mid_gap_eV": 0.99, "growth_for_these_energies": {"favours_the_defect": "most", "chemical_potentials_from_elements_at_0_K_eV": {"Cl": -2.25, "Se": -0.05}, "in_equilibrium_with": ["solid NaSe₂ from the Materials Project", "solid NaCl from the Materials Project"]}}, "ground_state": {"method": "r²SCAN", "program": "our DFT code", "energy_above_hull_meV_per_atom": 0, "magnetic_order": "none"}, "notes_on_the_results": {"notes": ["Charges from +1 to −1 were calculated, in a supercell of 80 atoms whose images lie 11.9 Å apart. There, at one mean-value k-point, away from Γ, VASP relaxed 13 defect structures with PBEsol, and then, with r²SCAN, the best at each charge that the defect held. A relaxation stops, often at its first step in the second functional, once it is predicted to gain under 4 meV more in the first or 8 meV in the second, and that gain is counted. One that runs out of steps may have up to 50 meV left. The size correction (after Kumagai and Oba) uses a static permittivity of 6.0 to 18.8 by axis. Of three sites it is on the one that is lowest at a charge of +1, by 0.02 and 0.65 eV in PBEsol. Its other charges were started only there, and on another site its levels may differ.", "Aligned by the mean electrostatic potential, HSE06's valence-band top lies 0.36 eV below r²SCAN's, and its conduction-band bottom 0.24 eV above r²SCAN's, whose gap is 0.79 eV with the supercell's settings. Unless it is said below, a deep level stays put while those edges move, so its depth changes by that edge's shift.", "The level (+1/−1) takes more than one electron at once, but there the charge 0 lies 0.07 eV higher with its hole self-trapped (and its self-interaction taken out), so near that a negative U isn't shown.", "At a charge of +1, it has 4 Na at 2.79 to 2.88 Å and 2 Se at 2.98 to 3.38 Å, where Se had 2 Se at 2.42 to 3.26 Å and 4 Na at 2.97 to 3.04 Å, and lies 0.3 Å off the site, and one Se atom has moved 0.8 Å away from the defect's site. At a charge of −1, it has 4 Na at 2.75 to 2.81 Å and 1 Se at 3.18 Å, where Se had 2 Se at 2.42 to 3.26 Å (of which 1 Se is now 3.72 Å away), and one Se atom has moved 1.4 Å away from the defect's site.", "The following capture's numbers are only for information, and aren't settled, since one of its two states is never stable. At a charge of 0 the defect can capture an electron from the conduction-band bottom, which frees 1.07 eV. The atoms then move, by 2.6 amu^½ Å in mass-weighted distance, and give 0.26 eV to phonons, so the emission peaks at 0.80 eV. Of that relaxation, 0.11 eV is the correction for the cell's size, mostly for the ions' polarisation beyond it. The motion and its forces are only those within the cell. By the forces that set off that motion, the phonons' mean energy is 21 meV, and so the Huang–Rhys factor is 13. That makes the band 0.18 eV wide at half its height in the cold, and 0.28 eV at 300 K. The two states' parabolas cross 0.61 eV up, which is the classical barrier to capture without light. Any error in HSE06's gap passes into these energies. This capture is at the level (0/−1), 0.33 eV above the valence-band top and 1.07 eV below the conduction-band bottom. That isn't among the levels above, since the state at a charge of 0 misses being stable by 0.07 eV where it comes nearest. In that state the hole traps itself. 28% of its orbital is on one Se, with 42% in all on three more Se, up to 4.5 Å away. The first Se's bond to Se, of 2.44 Å, shortens by 0.06 Å, and its 6 bonds to Na, of 2.85 to 3.25 Å, lengthen by between 0.03 and 0.13 Å.", "With the Fermi level at the valence-band top, the formation energy is 1.36 eV at a charge of 0. By these runs that charge is never stable.", "The remaining notes are on the crystal's structure and ground state.", "Learned potentials relaxed some other structures of this formula and put them higher, and DFT didn't calculate them, so one may still be lower.", "At its size, the gap in r²SCAN is typically 20 to 40% too narrow, by our tests, and can be under half the real one."], "on_the_method": {"known_error": "Twenty donors' levels were 0.15 eV from measured ones on average, but the seven deeper than 0.1 eV were 0.4 off and the worst 1.4; formation energies were 0.5 eV off for Schottky and Frenkel pairs, nearly all in halides, and a like calculation of neutral oxygen vacancies was 0.8 eV off."}}, "run_times": {"this_property": ["Our DFT code, r²SCAN single point (20 atoms, 30 k-points): 29 s on 4 vCPUs (Intel Xeon).", "Our DFT code, HSE06 single point with band energies (20 atoms, 32 k-points, bands at 2 k-points): 2.7 min on 32 vCPUs (Intel Xeon).", "Our DFT code, r²SCAN single point with band energies (20 atoms, 42 k-points, bands at 4 k-points): 45 s on 4 vCPUs (Intel Xeon).", "Our DFT code, r²SCAN DFPT Γ-point phonons, permittivity and Born charges with their ground state (20 atoms, 48 k-points, further k-points of its own for the field's response): 3.3 min on 16 vCPUs (Intel Xeon).", "Our DFT code, r²SCAN DFPT Γ-point phonons with their ground state (20 atoms, 180 k-points): 4.6 min on 16 vCPUs (Intel Xeon).", "pydefect, finite-size charge corrections, 24 runs: 2 to 6 s each on 4 vCPUs (AMD EPYC), summing to 81 s.", "Its runs, timed or not, include those on the perfect crystal, and any on an element, but not those behind its hull of competing phases."]}}